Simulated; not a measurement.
{"material": "R-3c AlF₃(10-14) on Fm-3m Al(110)", "what": "A dielectric film's permittivity, and the inverse capacitance of its ideal interface, calculated in r²SCAN+rVV10", "check_against_measurements": "The interface capacitance from this method failed its check against measurements, so it is only an ideal, abrupt interface's and shouldn't be taken for a real device's. On six measured capacitors it did worse than guessing, being about 60 m²/F too low for two of amorphous Al₂O₃, for which sapphire stood in, and from 7 too low to 9 too high for the others. The permittivities were far better than guessing, but also missed the bars that were set beforehand: the static one through a few crystals with soft modes, and the electronic one narrowly.", "cell": {"method": "Both lattices are from r²SCAN+rVV10 in VASP, and the electrode is strained to fit the film. This is the pair's smallest fit, whose faces needn't be those that would grow. The learned potential PET-MAD, with D3's dispersion, relaxed 32 placings and chose the endings and how the two lie. r²SCAN+rVV10 in our DFT code then relaxed the stack to 0.01 eV/Å, within any symmetry that it nearly had, and with the electrode's last 3 Å held where that potential left it. The DFT runs have no spin. It wasn't searched for unstable modes, and nothing tests whether the two would react.", "film": {"bulk_lattice_lengths_A": [4.795, 4.795, 12.48], "atoms": 72, "thickness_between_outer_atoms_A": 22.2, "plane_at_the_interface_before_relaxing": "2 F"}, "electrode": {"bulk_lattice_lengths_A": [3.978, 3.978, 3.978], "atoms": 21, "thickness_between_outer_atoms_A": 8.5, "plane_at_the_interface_before_relaxing": "3 Al", "strain_in_the_plane": "+0.5% and −1.6%"}, "shortest_distance_across": "1.84 Å, from the electrode's Al to the film's F"}, "definitions": "The permittivity is along the film's normal. For a film of thickness t, 1/C per area is t/(ε ε₀) plus this one interface's inverse capacitance, and a capacitor's other interface adds its own. t counts from where the film would begin if all its atoms had the density of its middle, and each Å by which that plane is moved into the film adds 11.29/ε m²/F. A negative value only means that the film acts thinner than t. The added oxide thickness is the same quantity in Å of SiO₂. The electrode's imperfect screening is included. A small part of that, the Fermi level's rise within its bands, was worked out from its levels outside the program. Here t counts from 1.39 Å above the electrode's highest atom. Our DFT code's own output counts t from the input's dielectric_boundary, midway between the two sides, and lacks that small part, so it prints another value.", "with_relaxed_ions": {"method": "r²SCAN+rVV10, on 6×4 k-points with 0.15 eV of Gaussian smearing. A charged sheet over the film draws in 3×10¹² electrons per cm², and the values come from a straight line through the potential's change in the film. The ions relax in its field, at 0 K, with the film free along its normal and in shear but clamped in its plane. Constant forces cancel those that the first relaxation left.", "program": "Our DFT code (PAW, 500 eV)", "known_error": "The permittivity was a median of 4% from measurements at room temperature, on 39 crystals, but four of the five measured above 30 came out 18 to 110% too high. The inverse capacitance failed its check, and in trials on about 40 stacks a thicker film, a tighter relaxation or an electrode's finer k-mesh moved it by up to 0.8 m²/F, but for one that then fell into another structure.", "warnings": ["Some of these results are doubtful; see the notes after them."], "errors_from_the_lines_bend_and_any_leak_alone": {"permittivity": 0.06, "inverse_capacitance_m2_per_F": 0.3}, "static_permittivity": 4.99, "inverse_interface_capacitance_m2_per_F": -0.7, "added_oxide_thickness_A": -0.2, "notes_on_the_results": {"warnings": ["The gate stack's results may be inaccurate because the permittivity varies by 1.2% near the middle of the film. Use a thicker film of one material."]}}, "with_frozen_ions": {"method": "r²SCAN+rVV10, on 6×4 k-points with 0.15 eV of Gaussian smearing. A charged sheet over the film draws in 3×10¹² electrons per cm², and the values come from a straight line through the potential's change in the film. The ions are frozen.", "program": "Our DFT code (PAW, 500 eV)", "known_error": "The permittivity was 5% too high on average, against 36 measured crystals. This inverse capacitance wasn't compared with measurements. A k-mesh twice as fine moved it by up to 0.3 m²/F on ten electrodes. VASP repeated it within 0.5 on five of the six stacks that had a value in both codes.", "errors_from_the_lines_bend_and_any_leak_alone": {"permittivity": 0.002, "inverse_capacitance_m2_per_F": 0.06}, "electronic_permittivity": 1.99, "inverse_interface_capacitance_m2_per_F": -0.2, "added_oxide_thickness_A": -0.1}, "bulk_crystal": {"method": "The dielectric response of the film's bulk crystal in r²SCAN+rVV10, along the film's normal, at 0 K and in a fixed cell", "program": "our DFT code", "known_error": "Against measurements, the electronic value was 5% too high on average (41 crystals). The static one was a median of 5% off (43), but up to 60% too high where a mode is soft, and over three times too high in rutile.", "pressure_at_this_lattice_GPa": 0.3, "static_permittivity": 4.94, "electronic_permittivity": 1.98}, "structure": {"about": "As relaxed above. The first 72 atoms are the film's.", "cell_in_the_plane_A": [[4.795, 0.0], [0.0, 6.925]], "symbols": "F F Al Al F F F F F F Al Al F F F F F F Al Al F F F F F F Al Al F F F F F F Al Al F F F F F F Al Al F F F F F F Al Al F F F F F F Al Al F F F F F F Al Al F F F F Al Al Al Al Al Al Al Al Al Al Al Al Al Al Al Al Al Al Al Al Al", "positions_A": "0.93 1.45 38.43; 3.93 4.91 38.44; 4.75 4.66 37.04; 0.09 1.19 37.03; 0.52 6.37 36.97; 4.32 2.91 36.96; 3.35 0.77 36.19; 1.49 4.23 36.20; 3.83 4.95 35.56; 1.02 1.48 35.56; 2.46 1.02 34.62; 2.39 4.48 34.62; 2.92 2.76 34.61; 1.92 6.22 34.61; 0.93 4.06 33.67; 3.91 0.60 33.67; 1.51 1.27 33.10; 3.34 4.74 33.10; 4.80 4.32 32.14; 4.84 0.86 32.14; 0.51 6.05 32.14; 4.33 2.59 32.14; 3.38 0.45 31.15; 1.47 3.91 31.16; 3.87 4.58 30.63; 0.98 1.12 30.63; 2.43 0.71 29.64; 2.42 4.17 29.65; 2.91 2.44 29.65; 1.93 5.90 29.65; 0.97 3.76 28.66; 3.87 0.30 28.65; 1.47 0.97 28.14; 3.37 4.44 28.14; 4.82 4.02 27.16; 4.82 0.56 27.14; 0.52 5.76 27.15; 4.33 2.29 27.15; 3.38 0.15 26.14; 1.48 3.61 26.17; 3.87 4.29 25.65; 0.98 0.83 25.64; 2.42 0.42 24.64; 2.43 3.88 24.67; 2.92 2.15 24.65; 1.93 5.61 24.65; 0.97 3.47 23.70; 3.85 0.01 23.63; 1.45 0.68 23.14; 3.38 4.14 23.16; 4.84 3.73 22.19; 4.81 0.27 22.12; 0.52 5.47 22.16; 4.34 2.01 22.14; 3.38 6.78 21.11; 1.53 3.33 21.24; 3.91 4.01 20.66; 0.98 0.53 20.62; 2.39 0.12 19.59; 2.45 3.58 19.73; 2.92 1.85 19.66; 1.93 5.30 19.66; 0.96 3.10 18.84; 3.82 6.65 18.59; 1.39 0.37 18.10; 3.36 3.85 18.17; 0.08 3.37 17.37; 4.73 6.85 17.01; 0.50 5.08 17.18; 4.17 1.77 17.17; 3.20 5.99 16.27; 1.46 3.00 16.31; 0.29 0.70 6.00; 4.29 3.00 7.34; 1.90 3.01 8.81; 4.30 3.00 10.22; 1.91 3.01 11.64; 4.30 3.02 13.24; 1.90 3.03 14.49; 1.89 3.00 6.00; 1.09 5.31 7.34; 3.49 5.32 8.81; 1.10 5.32 10.23; 3.50 5.30 11.65; 1.05 5.27 13.13; 3.38 5.41 14.52; 3.49 5.31 6.00; 2.69 0.70 7.34; 0.30 0.70 8.81; 2.70 0.69 10.23; 0.32 0.70 11.66; 2.76 0.74 13.12; 0.44 0.62 14.49"}, "run_times": ["structure search with the learned potential PET-MAD and D3 (93 atoms): 552 s on 16 vCPUs (AMD EPYC).", "r²SCAN+rVV10 relaxation of the stack in our DFT code (93 atoms): 355 s on 16 vCPUs (AMD EPYC).", "r²SCAN+rVV10 gating of the stack with frozen ions in our DFT code (93 atoms): 255 s on 16 vCPUs (AMD EPYC).", "r²SCAN+rVV10 gating of the stack with relaxed ions in our DFT code (93 atoms): 1,062 s on 16 vCPUs (Intel Xeon).", "r²SCAN+rVV10 dielectric response of the bulk crystal in our DFT code (8 atoms): 24 s on 16 vCPUs (AMD EPYC)."]}